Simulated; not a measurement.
{"formula": "La12Ni6Zn", "space_group": "Im-3", "property": "phonon-limited electrical resistivity", "method": {"name": "Harmonic phonons and their coupling to the electrons by linear response in r²SCAN, without spin–orbit coupling, and then the Boltzmann equation, whose result our own script scales to the converged plasma energy", "program": "dft", "known_error": "In our tests it gave 0.35 to 1.6 times the measured resistivities of 37 compounds, and typically 0.85 times."}, "notes": ["The mesh of phonons stands for a supercell 18 Å wide. The electrons' smearing of 0.4 eV, with which the phonons were calculated, can hide a weak charge-density wave. For the sums over the Fermi surface, the phonons and their coupling were interpolated onto a much denser mesh.", "The mean free path isn't scaled to the converged plasma energy, and its convergence with the mesh for the Fermi surface wasn't checked. With an eighth of the points on the mesh for the Fermi surface, the resistivity comes out within 1%, and the wire's differs by under 1%. The full mesh's density of states is within 3% of the converged one. The phonons' own mesh wasn't refined.", "In our tests on 20 superconductors, λ in r²SCAN was typically 1.5 times the value inferred from experiment."], "caution": "Some of these results are doubtful; see the notes after them.", "values": {"resistivity_300K_microohm_cm": 280, "resistivity_rise_300K_percent_per_K": 0.34, "resistivity_77K_microohm_cm": 65, "resistivity_of_8nm_wire_along_best_of_three_axes_300K_microohm_cm": 300, "current_weighted_mean_free_path_300K_nm": 1.1, "drude_lifetime_300K_fs": 3.5, "electronic_thermal_conductivity_by_wiedemann_franz_300K_W_per_m_K": 2.6, "plasma_energy_eV": 2.2, "root_mean_square_fermi_speed_1e6_m_per_s": 0.25, "states_of_both_spins_at_fermi_level_per_eV_per_atom": 0.85, "electron_phonon_coupling_lambda": 1.11, "transport_electron_phonon_coupling": 1.14, "phonon_energy_below_which_half_of_the_transport_coupling_lies_meV": 5.5, "phonon_energy_below_which_half_of_the_resistivity_at_77K_lies_meV": 5.3}, "structure": {"cell": {"a": 10.156}, "sites": [["La", "24g", 0, 0.1821, 0.3095], ["Ni", "12e", 0.1266, 0, 0.5], ["Zn", "2a", 0, 0, 0]], "relaxed_in": "r²SCAN", "starting_structure": "a calculated one from the Alexandria database"}, "ground_state": {"method": "r²SCAN", "program": "dft", "energy_above_hull_meV_per_atom": 0, "magnetic_order": "none"}, "notes_on_the_results": {"notes": ["The density of states is averaged over much less than 0.1 eV, and a mean over that range differs from it.", "In μΩ cm, the resistivity is 1207 times the transport coupling, λ_tr, over the square of the plasma energy in eV, times 0.99 for how fully 300 K excites the phonons, and times 1.03 for the rest: the current favours the states that scatter least, and the bands change within kT of the Fermi level. The rise with temperature and the value at 77 K are by Ziman's formula, which at 77 K lay 10 to 80% above the full Boltzmann equation in our tests.", "The mean free path is so short that a real crystal's resistivity would begin to saturate, below the value given. The wire is a square one along an edge of the cubic cell, whose walls scatter every electron diffusely. Wires in other directions may differ: in our two tests on cubic metals, they gave up to 7% more in NiAl, and about twice as much in ReO₃."]}, "run_times": {"this_property": ["r²SCAN single point, 2 runs (19 atoms): 7 s (3×3×3 k-mesh) and 76 s (6×6×6 k-mesh) on 4 vCPUs (Intel Xeon).", "r²SCAN relaxation (19 atoms, 5×5×5 k-mesh, 2 steps): 60 s on 4 vCPUs (Intel Xeon Platinum 8375C).", "r²SCAN DFPT electron–phonon coupling with its ground state, Boltzmann resistivity and Eliashberg equations (19 atoms, 4×4×4 k-mesh, 2×2×2 q-mesh, 10×10×10 fine k- and q-mesh): 32 min on 60 vCPUs (AMD EPYC).", "Together these used 32 vCPU-hours."]}}